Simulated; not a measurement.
{"step": "CH3CO* → CH3* + CO*", "face": "Ir(100)", "about": "Part of a network of reactions for the thermal atomic layer deposition of Ir on itself. The slab was cut from the crystal at rev-vdW-DF2's lattice (a = 3.859 Å), and is 7.7 Å thick, with its lowest 60% of atoms held. In rev-vdW-DF2 its surface energy is 22% above that of the lowest face that was tried, (111). In rev-vdW-DF2's tests of this slab with Cl, CO and an adatom, a finer k-mesh than the energies' moved an energy of adsorption by up to 0.009 eV (0.5%), a wider cell (where the site was the same) by 0.02 eV (0.9%), and more held layers by 0.06 eV (3.3%), where the percentages are of those energies' mean size. This face is as it was cut. A real clean Ir(100) takes on a denser, nearly hexagonal top layer, which many adsorbates undo, and which wasn't calculated.", "method": "Plane-wave PAW DFT in our DFT code. rev-vdW-DF2 made the structures and vibrations, from starts that learned potentials proposed, and r²SCAN+rVV10, optB88-vdW and RPBE are single points on those structures. optB88-vdW is close kin to rev-vdW-DF2, so their agreement shows little, and RPBE has no dispersion, so it binds large fragments too weakly. A star marks what is adsorbed. Each fragment is alone in its cell on a clean face, where a film that grows is crowded and rough. Energies are electronic, with no zero-point energy unless they say so. The slab is Ir80, with its lowest 48 atoms held, in a cell of 1.19 nm² by 25 Å, with a dipole correction. Its k-mesh is 2×2 shifted for structures and 3×3 shifted for energies, which are extrapolated from a Gaussian smearing of 0.2 eV. Each energy had a search for lower electronic states. rev-vdW-DF2's also tested for a magnet, and the other methods have spin only where it found one. Wavenumbers are with the slab held still, so by the reduced mass the stretch of a bond to one of its atoms is too low, by up to about half where that atom is much the lighter. Reactants and products are each at their lowest found, and apart, from runs that aren't among those timed here. Atoms count as bonded within 1.22 times the sum of their covalent radii plus 0.1 Å, and hollows of different stacking aren't told apart.", "search": "The learned potential PET-MAD began 18 scans and 40 guesses with the bonds half made, and refined the lowest, which it also tried at 24 other places. Another learned potential climbed from 32 copies of the lowest tops. DFT tried 2 of the lowest paths, and a lower one may exist. Moves between sites and conformers are taken to be faster than the step. One calculator jumped between all these structures, which is the likely cause of any warning on its trajectory's energy.", "known_errors": ["Against 15 barriers of small molecules on Ru, Rh, Ir and NiAl, derived from measurements (three are those of functionals that match molecular beams, one of them RPBE), the mean absolute error was 0.41 eV (46% of the mean size) in rev-vdW-DF2, 0.50 (55%) in r²SCAN+rVV10, 0.35 (39%) in optB88-vdW and 0.16 (18%) in RPBE. On average rev-vdW-DF2 put the 7 from the gas 0.56 eV (77%) too low, the 5 splittings on the surface 0.29 eV (31%) too low and the 3 recombinations 0.28 eV (22%) too high. In rev-vdW-DF2, 29 differences between them of over 0.2 eV (0.87 on average) were 58% off, and 86% had the right sign. So rev-vdW-DF2 missed our pass mark (0.2 eV and 25%, with differences under 50% off and 85% right in sign). RPBE met it. Trends between faces are barely tested. No measured case had a halogen, a precursor or a large ligand, or was on Mo or a silicide.", "A random 162 steps were searched again on PET-MAD alone, about three times as hard and from another seed. In rev-vdW-DF2 its top was over 0.1 eV lower (about 14% of a typical barrier) in 24, and that much higher in 11. Only 10 of the lower ones were converged saddles that lead to the products, and those were at most 0.5 eV lower.", "As a test of the program alone, VASP made r²SCAN+rVV10 single points on the same structures for 1099 steps of smaller fragments without spin. Its barriers differed from our DFT code's by a mean 0.004 eV (0.6% of their mean size), and by at most 0.03."], "outcome": "The top is a saddle that was converged on DFT's forces, with a negative curvature along its mode. DFT relaxations from its two sides gave the structures before and after it. Those could stop at 0.05 eV/Å, so either may be a shelf and no true minimum.", "top_above_the_reactants_eV": {"rev-vdW-DF2": 1.29, "r²SCAN+rVV10": 1.27, "optB88-vdW": 1.32, "RPBE": 1.35, "range": "0.08 eV, 6% of their mean size (0.05 eV without RPBE)"}, "reaction_energy_eV": {"rev-vdW-DF2": -0.41, "r²SCAN+rVV10": -0.51, "optB88-vdW": -0.42, "RPBE": -0.64, "range": "0.23 eV, 46% of their mean size (0.10 eV without RPBE)", "signs": "agree"}, "rates": {"about": "By transition-state theory, at kT/h over the highest in free energy of the top and the two sides, with no tunnelling, diffusion or count of equivalent paths. Where two fragments meet, a constant is per site, and is to be multiplied by both coverages. The adsorbate's atoms vibrate harmonically on a rigid slab, with imaginary modes and those under 50 cm⁻¹ raised to that, which understates the entropy of what is loosely bound.", "°C": [200, 300, 400], "forward": {"rev-vdW-DF2_zero_point_change_to_the_top_eV": -0.08, "rev-vdW-DF2_prefactor_over_the_top_at_300_°C_per_s": "9.8e+12", "log10_rate_constant_per_s": {"rev-vdW-DF2": [0.0, 2.3, 4.0], "r²SCAN+rVV10": [0.3, 2.5, 4.2], "optB88-vdW": [-0.3, 2.1, 3.8], "RPBE": [-0.6, 1.8, 3.5], "range": [0.9, 0.7, 0.7], "range_without_RPBE": [0.6, 0.4, 0.4]}}, "backward": {"rev-vdW-DF2_zero_point_change_to_the_top_eV": 0.02, "rev-vdW-DF2_prefactor_over_the_top_at_300_°C_per_s": "5.2e+11", "log10_rate_constant_per_s": {"rev-vdW-DF2": [-6.6, -3.4, -1.2], "r²SCAN+rVV10": [-7.5, -4.1, -1.8], "optB88-vdW": [-7.0, -3.8, -1.5], "RPBE": [-9.6, -5.9, -3.3], "range": [3.0, 2.5, 2.1], "range_without_RPBE": [0.9, 0.7, 0.6]}}}, "in_rev-vdW-DF2": {"apart": {"CH3CO*": "C to 2 Ir; O to 2 Ir", "CH3*": "C to 2 Ir; H to 1 Ir", "CO*": "C to 1 Ir"}, "along_the_path": {"before": {"eV_against_the_top_on_the_structures_mesh": -1.26, "parting_C1–C5_Å": 1.5, "bonded": "C to 2 Ir; O to 2 Ir"}, "top": {"eV_against_the_top_on_the_structures_mesh": 0.0, "parting_C1–C5_Å": 1.93, "bonded": "C to 1 Ir; C to 2 Ir; O to 2 Ir"}, "after": {"eV_against_the_top_on_the_structures_mesh": -1.5, "parting_C1–C5_Å": 2.85, "bonded": "C to 2 Ir (×2); H to 1 Ir"}}, "at_the_top": {"bonds_to_the_slab_Å": {"C1–Ir(s)": [2.27], "C5–Ir(s)": [1.98, 2.0], "O6–Ir(s)": [2.24, 2.27]}, "own_bonds_Å": {"C1–H2": 1.1, "C1–H3": 1.1, "C1–H4": 1.09, "C5–O6": 1.31}, "bader_charge_e": -0.5, "bader_charges_e": {"C1": -0.17, "H2": 0.08, "H3": 0.08, "H4": 0.07, "C5": 0.46, "O6": -1.02}, "work_function_eV": {"clean": 5.81, "with_it": 5.35}, "d_band_centre_of_the_bonded_atoms_when_clean_eV": -2.02, "largest_move_of_a_slab_atom_Å": 0.23, "wavenumbers_cm-1": "411i 142 172 245 282 346 369 449 534 765 807 1141 1171 1360 1383 2929 2994 3097", "structure_Å": "C1 0.00 0.00 2.46; H2 -0.48 -0.99 2.46; H3 0.93 -0.12 3.04; H4 -0.63 0.79 2.87; C5 1.21 0.89 1.25; O6 1.22 2.15 1.63; Ir(s) -0.25 0.01 0.21; Ir(s) 2.59 0.05 0.10; Ir(s) -0.24 2.86 0.04; Ir(s) 2.64 2.84 0.04"}}, "run_times": ["a search for a fragment's poses with the learned potential PET-MAD (86 atoms): 621 s on 16 vCPUs (AMD EPYC).", "a search for a step's saddles with the learned potential PET-MAD (86 atoms): 1,177 s on 16 vCPUs (AMD EPYC).", "rev-vdW-DF2 search for a saddle and its ends in our DFT code, with the learned potential PET-MAD choosing the steps (86 atoms): 1,219 s on 16 vCPUs (AMD EPYC).", "rev-vdW-DF2 relaxation of a slab in our DFT code (80 atoms): 58 s on 16 vCPUs (Intel Xeon).", "rev-vdW-DF2 single point on a slab in our DFT code, with a search for lower electronic states, 3 runs (80 to 86 atoms): 29 to 641 s each on 16 vCPUs (AMD EPYC).", "r²SCAN+rVV10 single point on a slab in our DFT code, with a search for lower electronic states, 2 runs (80 to 86 atoms): 193 to 332 s each on 16 vCPUs (AMD EPYC, Intel Xeon).", "optB88-vdW single point on a slab in our DFT code, with a search for lower electronic states, 2 runs (80 to 86 atoms): 49 to 240 s each on 16 vCPUs (AMD EPYC, Intel Xeon).", "RPBE single point on a slab in our DFT code, with a search for lower electronic states, 2 runs (80 to 86 atoms): 56 to 232 s each on 16 vCPUs (AMD EPYC, Intel Xeon).", "searches for saddles and their ends with a learned potential, and not DFT (86 atoms): 7 s on one shared H100.", "rev-vdW-DF2 force constants of an adsorbate by finite differences in our DFT code (86 atoms): 977 s on 16 vCPUs (Intel Xeon)."]}